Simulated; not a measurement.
{"formula": "CrTa2O5N", "space_group": "Pc", "property": "altermagnetism and spin splitting", "method": {"name": "r²SCAN+U (U = 1 eV on Cr)", "program": "dft", "known_error": "Its classing of a given order agreed with a second analysis for all 137 antiferromagnets in our tests, so it is as sure as the calculated order and structure."}, "notes": ["These values belong to the calculated collinear order, which may well not be the real one, and another order would have others.", "In the calculated order, spins are opposed in half of the Cr–Cr pairs at 4.71 Å and in half at 5.65 Å. The real crystal's pattern can be another.", "The values leave out spin–orbit coupling.", "The remaining notes are on the crystal's structure and ground state.", "In our tests on oxides, the gap in r²SCAN with a U missed measured ones by 0.5 eV on average, and was about as often too wide as too narrow.", "r²SCAN+U can choose the wrong magnetic order, or give one to a crystal that really has none."], "values": {"is_altermagnet": false, "largest_spin_moment_within_a_sphere_μB": 2.44, "best_other_order_less_best_altermagnet_meV_per_magnetic_atom": -1.5}, "structure": {"cell": {"a": 4.708, "b": 4.713, "c": 10.259, "beta": 117.1}, "sites": [["Cr", "2a", 0, 0.2506, 0], ["Ta", "2a", 0.3166, 0.2376, 0.3216], ["Ta", "2a", 0.6824, 0.2451, 0.6639], ["O", "2a", 0.0264, 0.4506, 0.8314], ["O", "2a", 0.3038, 0.0595, 0.4997], ["O", "2a", 0.3647, 0.4447, 0.1684], ["O", "2a", 0.6342, 0.0583, 0.8324], ["O", "2a", 0.6968, 0.4501, 0.5016], ["N", "2a", 0.9681, 0.0516, 0.1653]], "relaxed_in": "r²SCAN+U (U = 1 eV on Cr)", "starting_structure": "a calculated one from the Alexandria database"}, "ground_state": {"method": "r²SCAN+U", "program": "dft", "energy_above_hull_meV_per_atom": 48, "magnetic_order": "antiferromagnetic"}, "notes_on_the_results": {"notes": ["It isn't an altermagnet, since a translation takes one spin's atoms to the other's, which makes the two spins' bands the same at every k-point. Of the orders that were searched, the best altermagnet lies 1.5 meV per Cr higher. That compares the best order of each sort on the structure and k-points of the search's rougher runs, and so leaves out what each gains by relaxing.", "The remaining notes are on the crystal's structure and ground state.", "Another structure of this formula, one from the Materials Project in space group Pmn2_1, lies 6 meV per atom below the crystal."]}}